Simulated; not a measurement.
{"formula": "Y3O4Br", "space_group": "Cmcm", "property": "point defect", "of": {"defect": "Se on Br's site"}, "method": {"name": "DD-RSH-CAM supercell at one k-point, with the atoms held where r²SCAN left them after a search in PBEsol, and corrected for its size", "program": "VASP 6.6.1, with our DFT code for the band gap and the permittivities, and pydefect 0.10.1 for the correction", "known_error": "Four deep acceptors' levels were 0.4 to 1.2 eV deeper than measured."}, "notes": ["Charges from +1 to −1 were calculated, in a supercell of 80 atoms whose images lie 11.6 Å apart. There, at one mean-value k-point, away from Γ, VASP relaxed nine defect structures with PBEsol, and then, with r²SCAN, the best at each charge that the defect held. A relaxation stops, often at its first step in the second functional, once it is predicted to gain under 4 meV more in the first or 8 meV in the second, and that gain is counted. One that runs out of steps may have up to 50 meV left. The size correction (after Kumagai and Oba) uses a static permittivity of 9.4 to 15.0 by axis.", "Each charge's spin was chosen at a k-point that splits degenerate levels, and in PBEsol unless another came close there, so a higher one may be the true one. Only the nearest neighbours are listed, so longer bonds may be left out.", "In our tests on nine oxides of Zn, Cd or main-group metals, DD-RSH-CAM's gap was always wider than the measured one, by 0.7 eV on average. So this gap may be too wide, and levels may lie nearer one edge or both than is given.", "The remaining notes are on the crystal's structure and ground state.", "The gap in r²SCAN is typically 20 to 30% too narrow, by our tests."], "structure": {"cell": {"a": 4.064, "b": 11.721, "c": 11.616}, "sites": [["Y", "4c", 0, 0.3819, 0.25], ["Y", "8f", 0, 0.3141, 0.603], ["O", "4c", 0, 0.5666, 0.25], ["O", "4c", 0, 0.809, 0.25], ["O", "8f", 0, 0.27, 0.0896], ["Br", "4a", 0, 0, 0]], "relaxed_in": "r²SCAN", "starting_structure": "a calculated one from the Materials Project"}, "values": {"host_band_gap_eV": 7.19, "stable_charges": [1, 0, -1], "transition_levels": [{"charges": "+1/0", "above_valence_band_eV": 1.44, "below_conduction_band_eV": 5.75}, {"charges": "0/-1", "above_valence_band_eV": 2.93, "below_conduction_band_eV": 4.26}]}, "ground_state": {"method": "r²SCAN", "program": "our DFT code", "energy_above_hull_meV_per_atom": 0, "magnetic_order": "none"}, "notes_on_the_results": {"notes": ["VASP then ran DD-RSH-CAM on three of the defect's structures and on the perfect cell, with the atoms held. Those are the states that were stable in r²SCAN or might become so, and the hybrid hasn't tested any other charge. The valence-band top is the perfect cell's highest level, moved by r²SCAN's step from its k-point to the true top, and the gap of 7.2 eV is DD-RSH-CAM's by our DFT code. DD-RSH-CAM's share of exact exchange falls from 100% at short range to 26% at long range, which is the inverse of the crystal's electronic permittivity, and is half way between at 0.4 Å.", "As the Fermi level rises through the gap, the defect's charge goes from +1 to 0, then −1. (+1/0) lies 1.44 eV above the valence-band top and 5.75 eV below the conduction-band bottom. (0/−1) lies 2.93 eV above the valence-band top and 4.26 eV below the conduction-band bottom.", "Counting from the valence-band top, the study from r²SCAN's energies, in HSE06's gap of 5.8 eV, has (+1/0) at 0.86 eV; (0/−1) at 1.98 eV. That puts (+1/0) 4.92 eV and (0/−1) 3.80 eV below HSE06's conduction-band bottom.", "At a charge of −1, it has 10 Y at 3.13 to 3.88 Å and 12 O at 3.38 to 3.69 Å, where Br had 10 Y at 3.21 to 3.87 Å and 12 O at 3.33 to 3.67 Å. At a charge of 0, with one unpaired electron and 75% of the atoms' spin on one Se, it has 10 Y at 3.18 to 3.88 Å and 12 O at 3.36 to 3.65 Å, where Br had 10 Y at 3.21 to 3.87 Å and 12 O at 3.33 to 3.67 Å. At a charge of +1, with two unpaired electrons and 61% of the atoms' spin on one Se, it has 12 O at 3.20 to 3.67 Å, 10 Y at 3.24 to 3.89 Å and 2 Br at 4.09 Å, where Br had 10 Y at 3.21 to 3.87 Å, 12 O at 3.33 to 3.67 Å and 2 Br at 4.06 Å."]}, "run_times": {"this_property": ["Our DFT code, r²SCAN DFPT permittivity and Born charges with their ground state (16 atoms, 40 k-points, further k-points of its own for the field's response): 18 s on 16 vCPUs (AMD EPYC).", "Our DFT code, RPA@r²SCAN dielectric matrix at one q-point with its ground state (16 atoms, 3 k-points, 1,154 empty bands, 150 eV screening cutoff): 25 s on 16 vCPUs (AMD EPYC).", "Our DFT code, DD-RSH-CAM single point (16 atoms, 24 k-points): 42 s on 16 vCPUs (AMD EPYC).", "Our DFT code, DD-RSH-CAM's screened stand-in single point with band energies (16 atoms, 24 k-points, bands at 1 k-point): 51 s on 16 vCPUs (AMD EPYC).", "Our DFT code, r²SCAN single point (16 atoms, 40 k-points): 7 s on 4 vCPUs (Intel Xeon 6975P-C).", "Our DFT code, HSE06 single point with band energies (16 atoms, 24 k-points, bands at 1 k-point): 62 s on 16 vCPUs (AMD EPYC).", "Our DFT code, r²SCAN single point with band energies (16 atoms, 96 k-points, bands at 4 k-points): 12 s on 4 vCPUs (AMD EPYC).", "Our DFT code, r²SCAN DFPT Γ-point phonons, permittivity and Born charges with their ground state (16 atoms, 40 k-points, further k-points of its own for the field's response): 46 s on 16 vCPUs (AMD EPYC).", "pydefect, finite-size charge corrections, 11 runs: 2 to 3 s each on 4 vCPUs (AMD EPYC), summing to 31 s.", "Its runs, timed or not, include those on the perfect crystal, and the semilocal search for the defect's structures."]}}